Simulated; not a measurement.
{"formula": "HfFe3Zn9", "space_group": "C2/m", "property": "magnetocrystalline anisotropy and orbital moments", "method": {"name": "r²SCAN with spin–orbit coupling, in the projected form, by second variation, summed by tetrahedra, without the spins' canting", "program": "dft", "known_error": "On 20 ferromagnetic metals in our tests, given their measured structures and orders, it had the measured easy direction for 16 and the anisotropy constant within a factor of two for 10, but another order can reverse its sign. r²SCAN has no unique form for spins that can tilt. On 60 random magnets with small cells, in the DFT code but with smearing, older PAW data and coarser k-meshes, the spin–orbit part in its multicollinear form, which we trust less, differed from the projected form's by a median of 21%, and had the other sign for 6."}, "notes": ["With so heavy an element, second variation can be a third off a self-consistent result.", "The anisotropy is for 0 K, and includes the dipolar energy. We haven't tested the orbital moments against measurements.", "The remaining notes are on the crystal's structure and ground state.", "r²SCAN puts the magnetic metals Cr, Fe and Co too low in energy beside many of their compounds, so one that has been made can seem unstable, most of all where that element is among its competing phases.", "r²SCAN can give a metal moments that are too large, or that the real one lacks, and can choose the wrong order."], "values": {"anisotropy_constant_MJ_per_m3": 0.65, "anisotropy_energy_meV_per_magnetic_atom": 0.25, "easy_axis": "[1 0 0.38]", "hard_axis": "[−0.19 0 1]", "direction_is_clear_of_the_k_point_error": true, "spin_magnetisation_T": 0.16, "orbital_moments_μB": {"spins along [1 0 0.38]": {"Hf": 0.002, "Fe1": 0.087, "Fe2": 0.065}, "spins along b": {"Hf": 0.021, "Fe1": 0.078, "Fe2": 0.044}}}, "structure": {"cell": {"a": 5.03, "b": 12.085, "c": 6.501, "beta": 111.71}, "sites": [["Hf", "2a", 0, 0, 0], ["Fe", "2c", 0, 0, 0.5], ["Fe", "4e", 0.25, 0.25, 0], ["Zn", "2d", 0, 0.5, 0.5], ["Zn", "8j", 0.1089, 0.3911, 0.216], ["Zn", "8j", 0.1572, 0.1716, 0.3388]], "relaxed_in": "r²SCAN", "starting_structure": "a calculated one from the Alexandria database"}, "ground_state": {"method": "r²SCAN", "program": "dft", "energy_above_hull_meV_per_atom": 73, "magnetic_order": "ferrimagnetic"}, "notes_on_the_results": {"notes": ["In the calculated order, spins are parallel out to 2.52 Å, and opposed in all of the Fe1–Fe2 pairs at 4.27 Å and in all at 4.93 Å. An element's sites are numbered as they come in the structure. The real crystal's pattern can be another.", "Spin–orbit coupling is added to the collinear state by second variation. In r²SCAN the spin moments within atomic spheres are Fe1 −2.64, Fe2 2.64 μB.", "The easiest direction is [1 0 0.38]. Spins along b cost 0.247 meV per magnetic atom more, and along [−0.19 0 1], the hardest, 0.470. The barrier between the first two is K = 0.65 MJ/m³, to within about 0.02 from the k-points and how they are summed.", "In meV per magnetic atom, the energy along b less that along [1 0 0.38] is made of +0.205 from spin–orbit coupling in second variation with smearing, +0.001 from removing the smearing and +0.041 from the dipolar fields between the atoms (without a sample's shape). Half the change in each element's spin–orbit energy is Hf +0.211, Fe +0.045, Zn −0.049. That splits what two elements cause together equally between them, and would add up to the first part if second order were exact.", "Orbital moments are means over a site's atoms, projected on orthogonalised (Löwdin) atomic orbitals, in second variation, and positive where parallel to the atom's spin.", "The anisotropy field 2|K|/M would be 10.3 T and the hardness 5.71, but no field, magnetic hardness or energy product is given as a value where μ₀M is under 0.2 T.", "The dipolar part is summed over the spin density of the run without spin–orbit coupling. It leaves out each atom's field on itself, taking an atom to be all the points that lie nearest to it.", "In its projected form, r²SCAN sees the spin density only along the direction that is being tested, so a tilt of the spins away from that direction has no exchange field. Symmetry lets the spins cant when they lie along some of these directions. The projected form leaves out the energy of that canting, which can exceed the whole anisotropy, and reverse its sign.", "The finest k-mesh has 1,920 points. The directions' energies are summed on it by tetrahedra, which have no smearing but converge more slowly with the k-mesh. The density, the spin and orbital moments and the elements' shares have a Gaussian smearing of 0.1 eV. The PAW data and the cutoff, of 561 eV, are the defaults of the DFT code."]}, "run_times": {"this_property": ["r²SCAN single point (13 atoms, 240 k-points, spin-polarised): 62 s on 8 vCPUs (Intel Xeon).", "NumPy and SciPy, dipolar sum over the spin density: 7 s on 8 vCPUs (Intel Xeon).", "r²SCAN single point with force-theorem magnetic anisotropy, continued from the converged state (13 atoms, 240 k-points, 1,920-point k-mesh for the non-self-consistent bands, spin-polarised): 8.4 min on 8 vCPUs (Intel Xeon).", "Together these used 76 vCPU-minutes."]}}